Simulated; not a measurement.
{"series": "Core levels after adsorption of MoO2Cl2 on monoclinic HfO₂(-111)", "what_changes": "how the surface is ended", "about": "These values are gathered from the members' own records, and the series may have further members that aren't given here. A pair of members is compared in the methods that have both. The methods disagree on it if two put it in opposite orders, each by more than any stated margin, and it's otherwise too close to tell if one is within that margin. Signs are counted likewise. A percentage is null where the mean size is within the margin. Agreement between methods doesn't show that they're right.", "quantities": [{"quantity": "Mo 3d5/2 binding energy from the clean face's vacuum level, in eV", "methods_and_checks": ["Plane-wave PAW DFT in VASP 6.6.1, as the difference of total energies with and without a core hole, corrected on a surface for the hole's periodic images. Each functional takes the same structure, which r²SCAN+rVV10 in our DFT code relaxed, mostly from a learned potential's proposal. Each element's binding energies are tied to one measured line, so the functionals' agreement on their size shows little, and it's their changes between members that test them. The runs have a frozen core, and on our test molecules r²SCAN's 2p shifts of Al, Si, P and S were on average 6 to 7% larger than all-electron PySCF's, by up to 0.6 eV, and some metals' were off by as large a share or more. A small shift whose initial- and final-state parts nearly cancel can be off by a larger one. A member with unlike atoms of an element gives the sort that its note names. Unless the quantity names an element, that atom can be of another element from one member to the next, as the one that binds comes first. Outside metals each face has its own zero, its vacuum level, so a change of binding energy between faces includes that of their potentials, and spectra wouldn't show it as it stands. Members can differ in their site and coverage, and their own records have the known errors."], "members": [{"member": "bare monoclinic HfO₂(-111)", "note": "3d5/2 of Mo in MoO2Cl2, bonded to 2 O and 2 Cl, and to 2 O of the surface; its own record has a doubt; its sort is unchecked against measurements. Its energy was slow to settle, probably as electrons drifted into a level that the hole pulls down, so every functional's value may include some or all of that transfer.", "r²SCAN": 237.6, "HSE06": 238.41, "PBEsol": 237.09}, {"member": "fluorinated monoclinic HfO₂(-111), with 18.3 F per nm²", "note": "3d5/2 of Mo in MoO2Cl2, bonded to 2 O and 2 Cl, and to F of the surface; its own record has a doubt; its sort is unchecked against measurements. Its energy was slow to settle, probably as electrons drifted into a level that the hole pulls down, so every functional's value may include some or all of that transfer.", "HSE06": 240.6, "PBEsol": 239.24}, {"member": "hydroxylated monoclinic HfO₂(-111), with 2.3 terminal OH and 2.3 bridging OH per nm²", "note": "3d5/2 of Mo in MoO2Cl2, bonded to 2 O and 2 Cl, and to 2 O of the surface; its own record has a doubt; its sort is unchecked against measurements. Its energy was slow to settle, probably as electrons drifted into a level that the hole pulls down, so every functional's value may include some or all of that transfer.", "r²SCAN": 237.53, "HSE06": 238.32, "PBEsol": 237.0}, {"member": "hydroxylated monoclinic HfO₂(-111), with 2.3 terminal OH, 2.3 bridging OH and 2.3 H₂O per nm²", "note": "3d5/2 of Mo in MoO2Cl2, bonded to 2 O and 2 Cl, and to 2 O of the surface; its own record has a doubt; its sort is unchecked against measurements. Its energy was slow to settle, probably as electrons drifted into a level that the hole pulls down, so every functional's value may include some or all of that transfer. Its values, but for PBEsol's, are from a second start, which stops sooner, with less transfer of electrons, and where a transfer is real the first may be the better.", "r²SCAN": 237.54, "HSE06": 238.39, "PBEsol": 236.95}]}, {"quantity": "shift from free MoO2Cl2's Mo bonded to 2 O and 2 Cl, in eV", "methods_and_checks": ["Plane-wave PAW DFT in VASP 6.6.1, as the difference of total energies with and without a core hole, corrected on a surface for the hole's periodic images. Each functional takes the same structure, which r²SCAN+rVV10 in our DFT code relaxed, mostly from a learned potential's proposal. Each element's binding energies are tied to one measured line, so the functionals' agreement on their size shows little, and it's their changes between members that test them. The runs have a frozen core, and on our test molecules r²SCAN's 2p shifts of Al, Si, P and S were on average 6 to 7% larger than all-electron PySCF's, by up to 0.6 eV, and some metals' were off by as large a share or more. A small shift whose initial- and final-state parts nearly cancel can be off by a larger one. A member with unlike atoms of an element gives the sort that its note names. Unless the quantity names an element, that atom can be of another element from one member to the next, as the one that binds comes first. Outside metals each face has its own zero, its vacuum level, so a change of binding energy between faces includes that of their potentials, and spectra wouldn't show it as it stands. Members can differ in their site and coverage, and their own records have the known errors."], "members": [{"member": "bare monoclinic HfO₂(-111)", "note": "3d5/2 of Mo in MoO2Cl2, bonded to 2 O and 2 Cl, and to 2 O of the surface; counted from free MoO2Cl2's Mo bonded to 2 O and 2 Cl; its own record has a doubt; its sort is unchecked against measurements. Its energy was slow to settle, probably as electrons drifted into a level that the hole pulls down, so every functional's value may include some or all of that transfer.", "r²SCAN": -2.01, "HSE06": -1.86, "PBEsol": -2.05}, {"member": "fluorinated monoclinic HfO₂(-111), with 18.3 F per nm²", "note": "3d5/2 of Mo in MoO2Cl2, bonded to 2 O and 2 Cl, and to F of the surface; counted from free MoO2Cl2's Mo bonded to 2 O and 2 Cl; its own record has a doubt; its sort is unchecked against measurements. Its energy was slow to settle, probably as electrons drifted into a level that the hole pulls down, so every functional's value may include some or all of that transfer.", "HSE06": 0.32, "PBEsol": 0.09}, {"member": "hydroxylated monoclinic HfO₂(-111), with 2.3 terminal OH and 2.3 bridging OH per nm²", "note": "3d5/2 of Mo in MoO2Cl2, bonded to 2 O and 2 Cl, and to 2 O of the surface; counted from free MoO2Cl2's Mo bonded to 2 O and 2 Cl; its own record has a doubt; its sort is unchecked against measurements. Its energy was slow to settle, probably as electrons drifted into a level that the hole pulls down, so every functional's value may include some or all of that transfer.", "r²SCAN": -2.09, "HSE06": -1.95, "PBEsol": -2.14}, {"member": "hydroxylated monoclinic HfO₂(-111), with 2.3 terminal OH, 2.3 bridging OH and 2.3 H₂O per nm²", "note": "3d5/2 of Mo in MoO2Cl2, bonded to 2 O and 2 Cl, and to 2 O of the surface; counted from free MoO2Cl2's Mo bonded to 2 O and 2 Cl; its own record has a doubt; its sort is unchecked against measurements. Its energy was slow to settle, probably as electrons drifted into a level that the hole pulls down, so every functional's value may include some or all of that transfer. Its values, but for PBEsol's, are from a second start, which stops sooner, with less transfer of electrons, and where a transfer is real the first may be the better.", "r²SCAN": -2.08, "HSE06": -1.89, "PBEsol": -2.19}]}, {"quantity": "Cl 2p3/2 binding energy from the clean face's vacuum level, in eV", "methods_and_checks": ["Plane-wave PAW DFT in VASP 6.6.1, as the difference of total energies with and without a core hole, corrected on a surface for the hole's periodic images. Each functional takes the same structure, which r²SCAN+rVV10 in our DFT code relaxed, mostly from a learned potential's proposal. Each element's binding energies are tied to one measured line, so the functionals' agreement on their size shows little, and it's their changes between members that test them. The runs have a frozen core, and on our test molecules r²SCAN's 2p shifts of Al, Si, P and S were on average 6 to 7% larger than all-electron PySCF's, by up to 0.6 eV, and some metals' were off by as large a share or more. A small shift whose initial- and final-state parts nearly cancel can be off by a larger one. A member with unlike atoms of an element gives the sort that its note names. Unless the quantity names an element, that atom can be of another element from one member to the next, as the one that binds comes first. Outside metals each face has its own zero, its vacuum level, so a change of binding energy between faces includes that of their potentials, and spectra wouldn't show it as it stands. Members can differ in their site and coverage, and their own records have the known errors."], "members": [{"member": "bare monoclinic HfO₂(-111)", "note": "2p3/2 of Cl in MoO2Cl2, bonded to Mo, and to Hf of the surface; its sort is unchecked against measurements", "r²SCAN": 203.88, "HSE06": 203.95, "PBEsol": 203.93}, {"member": "fluorinated monoclinic HfO₂(-111), with 18.3 F per nm²", "note": "2p3/2 of Cl in MoO2Cl2, bonded to Mo; its sort is unchecked against measurements", "r²SCAN": 206.11, "HSE06": 206.2, "PBEsol": 206.06}, {"member": "hydroxylated monoclinic HfO₂(-111), with 2.3 terminal OH and 2.3 bridging OH per nm²", "note": "2p3/2 of Cl in MoO2Cl2, bonded to Mo, and to Hf of the surface; its sort is unchecked against measurements", "r²SCAN": 203.73, "HSE06": 203.78, "PBEsol": 203.75}, {"member": "hydroxylated monoclinic HfO₂(-111), with 2.3 terminal OH, 2.3 bridging OH and 2.3 H₂O per nm²", "note": "2p3/2 of Cl in MoO2Cl2, bonded to Mo; the mean of 1 at 203.04 and 1 at 203.77 in r²SCAN; its sort is unchecked against measurements", "r²SCAN": 203.41, "HSE06": 203.47, "PBEsol": 203.43}], "agreement": {"margin": 0.1, "all methods": {"on_each_member's_sign": {"agree": 4, "disagree": 0}, "on_each_pair's_order": {"agree": 6, "disagree": 0}}, "HSE06 against r²SCAN": {"on_each_member's_sign": {"agree": 4, "disagree": 0}, "on_each_pair's_order": {"agree": 6, "disagree": 0}, "mean_difference": 0.0675, "mean_absolute_difference_as_percent_of_the_mean_size": 0.0, "mean_absolute_difference_in_changes_between_members_as_percent_of_their_mean_size": 1.6}, "PBEsol against r²SCAN": {"on_each_member's_sign": {"agree": 4, "disagree": 0}, "on_each_pair's_order": {"agree": 6, "disagree": 0}, "mean_difference": 0.01, "mean_absolute_difference_as_percent_of_the_mean_size": 0.0, "mean_absolute_difference_in_changes_between_members_as_percent_of_their_mean_size": 3.6}}}, {"quantity": "shift from free MoO2Cl2's Cl bonded to Mo, in eV", "methods_and_checks": ["Plane-wave PAW DFT in VASP 6.6.1, as the difference of total energies with and without a core hole, corrected on a surface for the hole's periodic images. Each functional takes the same structure, which r²SCAN+rVV10 in our DFT code relaxed, mostly from a learned potential's proposal. Each element's binding energies are tied to one measured line, so the functionals' agreement on their size shows little, and it's their changes between members that test them. The runs have a frozen core, and on our test molecules r²SCAN's 2p shifts of Al, Si, P and S were on average 6 to 7% larger than all-electron PySCF's, by up to 0.6 eV, and some metals' were off by as large a share or more. A small shift whose initial- and final-state parts nearly cancel can be off by a larger one. A member with unlike atoms of an element gives the sort that its note names. Unless the quantity names an element, that atom can be of another element from one member to the next, as the one that binds comes first. Outside metals each face has its own zero, its vacuum level, so a change of binding energy between faces includes that of their potentials, and spectra wouldn't show it as it stands. Members can differ in their site and coverage, and their own records have the known errors."], "members": [{"member": "bare monoclinic HfO₂(-111)", "note": "2p3/2 of Cl in MoO2Cl2, bonded to Mo, and to Hf of the surface; counted from free MoO2Cl2's Cl bonded to Mo; its sort is unchecked against measurements", "r²SCAN": -2.67, "HSE06": -2.64, "PBEsol": -2.64}, {"member": "fluorinated monoclinic HfO₂(-111), with 18.3 F per nm²", "note": "2p3/2 of Cl in MoO2Cl2, bonded to Mo; counted from free MoO2Cl2's Cl bonded to Mo; its sort is unchecked against measurements", "r²SCAN": -0.44, "HSE06": -0.39, "PBEsol": -0.51}, {"member": "hydroxylated monoclinic HfO₂(-111), with 2.3 terminal OH and 2.3 bridging OH per nm²", "note": "2p3/2 of Cl in MoO2Cl2, bonded to Mo, and to Hf of the surface; counted from free MoO2Cl2's Cl bonded to Mo; its sort is unchecked against measurements", "r²SCAN": -2.82, "HSE06": -2.81, "PBEsol": -2.82}, {"member": "hydroxylated monoclinic HfO₂(-111), with 2.3 terminal OH, 2.3 bridging OH and 2.3 H₂O per nm²", "note": "2p3/2 of Cl in MoO2Cl2, bonded to Mo; the mean of 1 at -3.50 and 1 at -2.77 in r²SCAN; counted from free MoO2Cl2's Cl bonded to Mo; its sort is unchecked against measurements", "r²SCAN": -3.14, "HSE06": -3.12, "PBEsol": -3.14}], "agreement": {"margin": 0.1, "all methods": {"on_each_member's_sign": {"agree": 4, "disagree": 0}, "on_each_pair's_order": {"agree": 6, "disagree": 0}}, "HSE06 against r²SCAN": {"on_each_member's_sign": {"agree": 4, "disagree": 0}, "on_each_pair's_order": {"agree": 6, "disagree": 0}, "mean_difference": 0.0275, "mean_absolute_difference_as_percent_of_the_mean_size": 1.2, "mean_absolute_difference_in_changes_between_members_as_percent_of_their_mean_size": 1.6}, "PBEsol against r²SCAN": {"on_each_member's_sign": {"agree": 4, "disagree": 0}, "on_each_pair's_order": {"agree": 6, "disagree": 0}, "mean_difference": -0.01, "mean_absolute_difference_as_percent_of_the_mean_size": 1.1, "mean_absolute_difference_in_changes_between_members_as_percent_of_their_mean_size": 3.6}}}, {"quantity": "O 1s binding energy from the clean face's vacuum level, in eV", "methods_and_checks": ["Plane-wave PAW DFT in VASP 6.6.1, as the difference of total energies with and without a core hole, corrected on a surface for the hole's periodic images. Each functional takes the same structure, which r²SCAN+rVV10 in our DFT code relaxed, mostly from a learned potential's proposal. Each element's binding energies are tied to one measured line, so the functionals' agreement on their size shows little, and it's their changes between members that test them. The runs have a frozen core, and on our test molecules r²SCAN's 2p shifts of Al, Si, P and S were on average 6 to 7% larger than all-electron PySCF's, by up to 0.6 eV, and some metals' were off by as large a share or more. A small shift whose initial- and final-state parts nearly cancel can be off by a larger one. A member with unlike atoms of an element gives the sort that its note names. Unless the quantity names an element, that atom can be of another element from one member to the next, as the one that binds comes first. Outside metals each face has its own zero, its vacuum level, so a change of binding energy between faces includes that of their potentials, and spectra wouldn't show it as it stands. Members can differ in their site and coverage, and their own records have the known errors."], "members": [{"member": "bare monoclinic HfO₂(-111)", "note": "1s of O in MoO2Cl2, bonded to Mo, and to Hf of the surface; its sort is unchecked against measurements", "r²SCAN": 536.05, "HSE06": 536.08, "PBEsol": 536.14}, {"member": "fluorinated monoclinic HfO₂(-111), with 18.3 F per nm²", "note": "1s of O in MoO2Cl2, bonded to Mo, and to Hf of the surface; its sort is unchecked against measurements", "r²SCAN": 538.19, "HSE06": 538.23, "PBEsol": 538.19}, {"member": "hydroxylated monoclinic HfO₂(-111), with 2.3 terminal OH and 2.3 bridging OH per nm²", "note": "1s of O in MoO2Cl2, bonded to Mo, and to Hf of the surface; its sort is unchecked against measurements", "r²SCAN": 535.92, "HSE06": 535.96, "PBEsol": 536.0}, {"member": "hydroxylated monoclinic HfO₂(-111), with 2.3 terminal OH, 2.3 bridging OH and 2.3 H₂O per nm²", "note": "1s of O in MoO2Cl2, bonded to Mo, and to Hf of the surface; its sort is unchecked against measurements", "r²SCAN": 535.73, "HSE06": 535.78, "PBEsol": 535.77}], "agreement": {"margin": 0.1, "all methods": {"on_each_member's_sign": {"agree": 4, "disagree": 0}, "on_each_pair's_order": {"agree": 6, "disagree": 0}}, "HSE06 against r²SCAN": {"on_each_member's_sign": {"agree": 4, "disagree": 0}, "on_each_pair's_order": {"agree": 6, "disagree": 0}, "mean_difference": 0.04, "mean_absolute_difference_as_percent_of_the_mean_size": 0.0, "mean_absolute_difference_in_changes_between_members_as_percent_of_their_mean_size": 0.8}, "PBEsol against r²SCAN": {"on_each_member's_sign": {"agree": 4, "disagree": 0}, "on_each_pair's_order": {"agree": 6, "disagree": 0}, "mean_difference": 0.0525, "mean_absolute_difference_as_percent_of_the_mean_size": 0.0, "mean_absolute_difference_in_changes_between_members_as_percent_of_their_mean_size": 4.1}}}, {"quantity": "shift from free MoO2Cl2's O bonded to Mo, in eV", "methods_and_checks": ["Plane-wave PAW DFT in VASP 6.6.1, as the difference of total energies with and without a core hole, corrected on a surface for the hole's periodic images. Each functional takes the same structure, which r²SCAN+rVV10 in our DFT code relaxed, mostly from a learned potential's proposal. Each element's binding energies are tied to one measured line, so the functionals' agreement on their size shows little, and it's their changes between members that test them. The runs have a frozen core, and on our test molecules r²SCAN's 2p shifts of Al, Si, P and S were on average 6 to 7% larger than all-electron PySCF's, by up to 0.6 eV, and some metals' were off by as large a share or more. A small shift whose initial- and final-state parts nearly cancel can be off by a larger one. A member with unlike atoms of an element gives the sort that its note names. Unless the quantity names an element, that atom can be of another element from one member to the next, as the one that binds comes first. Outside metals each face has its own zero, its vacuum level, so a change of binding energy between faces includes that of their potentials, and spectra wouldn't show it as it stands. Members can differ in their site and coverage, and their own records have the known errors."], "members": [{"member": "bare monoclinic HfO₂(-111)", "note": "1s of O in MoO2Cl2, bonded to Mo, and to Hf of the surface; counted from free MoO2Cl2's O bonded to Mo; its sort is unchecked against measurements", "r²SCAN": -2.35, "HSE06": -2.37, "PBEsol": -2.32}, {"member": "fluorinated monoclinic HfO₂(-111), with 18.3 F per nm²", "note": "1s of O in MoO2Cl2, bonded to Mo, and to Hf of the surface; counted from free MoO2Cl2's O bonded to Mo; its sort is unchecked against measurements", "r²SCAN": -0.2, "PBEsol": -0.27}, {"member": "hydroxylated monoclinic HfO₂(-111), with 2.3 terminal OH and 2.3 bridging OH per nm²", "note": "1s of O in MoO2Cl2, bonded to Mo, and to Hf of the surface; counted from free MoO2Cl2's O bonded to Mo; its sort is unchecked against measurements", "r²SCAN": -2.47, "HSE06": -2.48, "PBEsol": -2.47}, {"member": "hydroxylated monoclinic HfO₂(-111), with 2.3 terminal OH, 2.3 bridging OH and 2.3 H₂O per nm²", "note": "1s of O in MoO2Cl2, bonded to Mo, and to Hf of the surface; counted from free MoO2Cl2's O bonded to Mo; its sort is unchecked against measurements", "r²SCAN": -2.66, "HSE06": -2.66, "PBEsol": -2.69}]}, {"quantity": "shift from the substrate's own line, of a surface atom that the species has changed, in eV", "methods_and_checks": ["Plane-wave PAW DFT in VASP 6.6.1, as the difference of total energies with and without a core hole, corrected on a surface for the hole's periodic images. Each functional takes the same structure, which r²SCAN+rVV10 in our DFT code relaxed, mostly from a learned potential's proposal. Each element's binding energies are tied to one measured line, so the functionals' agreement on their size shows little, and it's their changes between members that test them. The runs have a frozen core, and on our test molecules r²SCAN's 2p shifts of Al, Si, P and S were on average 6 to 7% larger than all-electron PySCF's, by up to 0.6 eV, and some metals' were off by as large a share or more. A small shift whose initial- and final-state parts nearly cancel can be off by a larger one. A member with unlike atoms of an element gives the sort that its note names. Unless the quantity names an element, that atom can be of another element from one member to the next, as the one that binds comes first. Outside metals each face has its own zero, its vacuum level, so a change of binding energy between faces includes that of their potentials, and spectra wouldn't show it as it stands. Members can differ in their site and coverage, and their own records have the known errors."], "members": [{"member": "bare monoclinic HfO₂(-111)", "note": "4f7/2 of surface Hf bonded to 6 O, and to O of the species; its sort is unchecked against measurements", "r²SCAN": -0.05, "HSE06": -0.04, "PBEsol": -0.06}, {"member": "fluorinated monoclinic HfO₂(-111), with 18.3 F per nm²", "note": "4f7/2 of surface Hf bonded to 3 O and 4 F, and to O of the species; its sort is unchecked against measurements", "r²SCAN": 0.92, "HSE06": 0.95, "PBEsol": 0.86}, {"member": "hydroxylated monoclinic HfO₂(-111), with 2.3 terminal OH and 2.3 bridging OH per nm²", "note": "4f7/2 of surface Hf bonded to 6 O, and to O of the species; its sort is unchecked against measurements", "r²SCAN": 0.08, "HSE06": 0.09, "PBEsol": 0.07}, {"member": "hydroxylated monoclinic HfO₂(-111), with 2.3 terminal OH, 2.3 bridging OH and 2.3 H₂O per nm²", "note": "4f7/2 of surface Hf bonded to 6 O, and to O of the species; its sort is unchecked against measurements", "r²SCAN": 0.22, "HSE06": 0.25, "PBEsol": 0.2}], "agreement": {"margin": 0.1, "all methods": {"on_each_member's_sign": {"agree": 2, "disagree": 0, "too_close_to_tell": 2}, "on_each_pair's_order": {"agree": 6, "disagree": 0}}, "HSE06 against r²SCAN": {"on_each_member's_sign": {"agree": 2, "disagree": 0, "too_close_to_tell": 2}, "on_each_pair's_order": {"agree": 6, "disagree": 0}, "mean_difference": 0.02, "mean_absolute_difference_as_percent_of_the_mean_size": 6.3, "mean_absolute_difference_in_changes_between_members_as_percent_of_their_mean_size": 2.6}, "PBEsol against r²SCAN": {"on_each_member's_sign": {"agree": 2, "disagree": 0, "too_close_to_tell": 2}, "on_each_pair's_order": {"agree": 6, "disagree": 0}, "mean_difference": -0.025, "mean_absolute_difference_as_percent_of_the_mean_size": 7.9, "mean_absolute_difference_in_changes_between_members_as_percent_of_their_mean_size": 5.2}}}]}